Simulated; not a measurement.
{"subject": "A step of wet etching: the Si–Si bond of SiH–Si at a corner of a ten-atom cage cut from silicon and capped with H, as on a (111) face, attacked in water by water, helped by H₃PO₄, with 3 further water molecules", "context": "The cluster is a free molecule that stands for one site of silicon, with no lattice to hold it. The etchant is met in hot phosphoric acid. Clusters and etchants are crossed systematically, so this needn't be a workable etch, and one step's rate isn't a film's etch rate.", "cluster_smiles": "[SiH2]1[SiH]2[SiH2][SiH]3[SiH2][SiH]1[SiH2][SiH:1]([SiH2]2)[SiH2:2]3", "etchant_smiles": "[OH2:3].OP(O)(O)=O", "numbered_atoms": "1 is the centre, 2 leaves it, and 3 or an atom like it attacks. Protons on N, O, S and halogens are free to move, so the names are of the starting forms.", "total_charge": 0, "method": {"search": "A learned potential (OrbMol-v2), with a correction for the solvent that we fitted to DFT, searched at random for the complexes, intermediates and saddles, with protons passing directly or by way of the other molecules. It kept only paths on which the named etchant breaks the named bond, though a water may bind the centre too, and which leave the cluster's other bonds whole. So an attack by another of the molecules, on another bond or on a capping group may be faster. Most of that search ran on a quicker network that we taught to copy the potential, which then refined the lowest. All structures are closed shells, so no path by way of radicals, or of the solid's own electrons and holes, was searched.", "structures_and_vibrations": "B3LYP-D4 in PySCF, in a C-PCM continuum of water with SMD's radii (but at least 2 Å for metals), then converged the lowest candidates, followed each saddle downhill to both its ends by relaxations in short steps, and gave the vibrations, by differences of its forces. Its basis is def2-SVP on H to F, and def2-TZVP on heavier atoms without the main groups' f functions, with diffuse functions on N, chalcogens and halogens. Every structure, vibration and energy here is from DFT or beyond. ", "energies": "Final energies are single points by PySCF, in the def2-TZVPD basis with density fitting, in SMD's continuum of water at 25 °C, with SMD18's radii for Br and I and at least 2 Å for each metal. Elements past Kr have def2's scalar-relativistic core potentials, and there is no other relativity, no spin–orbit coupling and no counterpoise correction. The second continuum is C-PCM, with 1.2 times the van der Waals radii (1.32 Å for H, and at least 2.4 Å for metals) and no surface tensions. The values in a vacuum are on the same structures. There most ions with two or more negative charges don't bind their last electrons, which only the basis holds in. CCSD(T) is a composite estimate of its basis limit in a vacuum, with ωB97M-V's solvation energy added: Hartree–Fock in quadruple zeta, MP2's correlation extrapolated from triple and quadruple zeta (both by PySCF), and Psi4's DLPNO-CCSD(T) less its local MP2 in triple zeta, with its normal cut-offs, but for a tight one on pairs and looser ones on triples. The bases are jun-cc-pV(n+d)Z for H, B to F and Al to Cl, cc-pwCVnZ for the d block, and aug-cc-pwCVnZ less its highest diffuse shell for the heavier p block, with core potentials from Cu on. The d block's outer cores and the heavier p block's d shells are correlated, and other cores are frozen. On 14 small reactions of ours, the local approximation was 0.014 eV (0.6% of their mean size) from canonical CCSD(T) on average, and at most 0.04 eV (3%), and bound every complex a little too weakly.", "charges_and_bond_orders": "Charges, Wiberg's bond orders (both in intrinsic atomic orbitals) and frontier levels are ωB97M-V's in SMD. Atoms are numbered by their lines in that point's own structure, and angles are in degrees.", "free_energies": "A free energy adds to each method's energy the zero-point and thermal terms of a rigid rotor and harmonic oscillator, with Grimme's free-rotor entropy for soft modes, at 1 mol/L. Each state is the lowest arrangement that was found for it, with no symmetry number or entropy of conformers, so values are for one bond. Changes of conformer and of hydrogen bonds, the moves of protons away from an intermediate's centre or within the reactants' and products' complexes, and a metal's uptake of water are all taken to be fast.", "barriers_and_rates": "The barrier is the largest rise in free energy along the path, from the separate reactants, their complex, or any intermediate that is reached before that rise's top. B3LYP-D4, with estimated thermal terms, judges which minima off the path are so reached. But where such a minimum seemed deep enough to raise the barrier, and its way in lay within about 30 kJ/mol of that top, ωB97M-V at 25 °C settles it for all methods. Every method's barrier is along the path that is lowest by ωB97M-V, which needn't be its own lowest. Rates are Eyring's, with no tunnelling or recrossing. The continuum is that of pure water at 25 °C at every temperature, which is a rough stand-in for a hot or concentrated bath, and its own entropy is counted in the energy. Bringing molecules together costs a gas's entropy here, so a barrier from the separate reactants probably grows too fast with temperature, by roughly 15 kJ/mol in 100 K, and these rates give no reliable activation energy."}, "known_errors": "These calculations missed their check against measurements, in every method. On 31 measured rates of molecules in water, ωB97M-V's barriers are 13 kJ/mol (17%) off on average, which is over a hundredfold in rate. It orders 49 of 53 clearly different pairs of molecules' rates rightly, but its differences are about as far off as the measured ones are large. Against 19 etch rates of Si, Ge and their compounds, each taken as one site's barrier, it's 27 kJ/mol (30%) off, and orders only 16 of 21 clear pairs rightly, so it doesn't predict selectivities. Its 22 activation energies are 30 kJ/mol (51%) too low on average. No molecule tested an oxidation, fluoride's attack on Si, or any bond of Si or Ge but Si–O, and nothing tested HfO₂, ZrO₂, a low-k film or any III–V compound but AlN. For Si–Si and Si–H bonds, ωB97M-V's barriers are 4 kJ/mol (5%) off on average against five etch rates of silicon, in baths with no oxidant. Water's own path also runs in such a bath, so a barrier above water's doesn't mean that this etchant slows the step. In our own tests, three new searches in place of the one, with an earlier and less thorough way of following them up, moved 102 barriers by 4 kJ/mol (6%) on average, 13 of them by over 10, and by at most 26. Converging and vibrating the structures again in a triple-zeta basis on every atom moved 21 smaller cases' barriers by 1.2 kJ/mol (1.4%) on average, and by at most 4. The forces leave out the grid's response. Adding it, on a finer grid, moved 34 structures' free energies by 0.3 kJ/mol on average (0.4% of a typical barrier), and by at most 3.", "separate_reactants": {"about": "The zero of every level is the cluster alone at 1 mol/L, and the etchant together with its waters at 1 mol/L, each in the continuum.", "cluster": {"centre": "Si8", "centre's_charge": 0.03, "centre's_neighbours": [{"atoms": "Si8–Si10", "group": "SiH₂(Si), which leaves", "length_ang": 2.347, "bond_order": 0.99, "charge": 0.24}, {"atoms": "Si8–Si7", "group": "SiH₂(Si)", "length_ang": 2.347, "bond_order": 0.99, "charge": 0.24, "angle_from_the_leaving_atom": 109}, {"atoms": "Si8–Si9", "group": "SiH₂(Si)", "length_ang": 2.347, "bond_order": 0.99, "charge": 0.24, "angle_from_the_leaving_atom": 109}, {"atoms": "Si8–H22", "group": "H", "length_ang": 1.492, "bond_order": 0.96, "charge": -0.08, "angle_from_the_leaving_atom": 110}], "highest_filled_eV": -9.508, "lowest_empty_eV": 0.382}, "etchant_with_its_waters": {"molecules": "H₃PO₄ + 4 H₂O", "highest_filled_eV": -11.133}}, "mechanism": "associative: the centre takes a new group, and the bond breaks afterwards", "lowest_path_found": [{"point": "the reactants' complex", "molecules": "Si₁₀H₁₆ + H₃PO₄ + 4 H₂O", "free_energy_at_25_C_kJ_per_mol": {"ωB97M-V": 27.8, "PBE0-D3(BJ)": 28.4, "r²SCAN-D4": 30.7, "LC-ωPBE-D3(BJ)": 24.3, "ωB97M-V in C-PCM": 41.5}, "energy_without_thermal_terms_by_ωB97M-V_kJ_per_mol": -33.1, "centre": "Si8", "centre's_charge": 0.03, "centre's_neighbours": [{"atoms": "Si8–Si10", "group": "SiH₂(Si), which leaves", "length_ang": 2.35, "bond_order": 0.99, "charge": 0.24}, {"atoms": "Si8–Si7", "group": "SiH₂(Si)", "length_ang": 2.345, "bond_order": 0.99, "charge": 0.24, "angle_from_the_leaving_atom": 106}, {"atoms": "Si8–Si9", "group": "SiH₂(Si)", "length_ang": 2.345, "bond_order": 0.99, "charge": 0.24, "angle_from_the_leaving_atom": 106}, {"atoms": "Si8–H31", "group": "H", "length_ang": 1.492, "bond_order": 0.96, "charge": -0.08, "angle_from_the_leaving_atom": 109}]}, {"point": "saddle 1", "what": "Between the two ends of its descents, Si8–O17 forms and H42 moves from O17 to O15.", "unstable_mode_per_cm": "52i", "that_mode_mostly_changes": ["O17–H42"], "free_energy_at_25_C_kJ_per_mol": {"ωB97M-V": 158.6}, "energy_without_thermal_terms_by_ωB97M-V_kJ_per_mol": 109.2, "centre": "Si8", "centre's_charge": 0.55, "centre's_neighbours": [{"atoms": "Si8–Si10", "group": "SiH₂(Si), which leaves", "length_ang": 2.339, "bond_order": 0.96, "charge": 0.2}, {"atoms": "Si8–Si7", "group": "SiH₂(Si)", "length_ang": 2.335, "bond_order": 0.97, "charge": 0.2, "angle_from_the_leaving_atom": 123}, {"atoms": "Si8–Si9", "group": "SiH₂(Si)", "length_ang": 2.866, "bond_order": 0.43, "charge": -0.14, "angle_from_the_leaving_atom": 82}, {"atoms": "Si8–O17", "group": "OH", "length_ang": 1.765, "bond_order": 0.52, "charge": -0.9, "hydrogen_bonds_accepted": 1, "angle_from_the_leaving_atom": 102}, {"atoms": "Si8–H31", "group": "H", "length_ang": 1.499, "bond_order": 0.87, "charge": -0.18, "angle_from_the_leaving_atom": 113}], "other_changing_bonds": [{"atoms": "O17–H42", "length_ang": 5.043, "bond_order": 0}], "other_imaginary_modes_counted_as_real_per_cm": ["26i", "12i"]}, {"point": "intermediate 1", "what": "an adduct", "molecules": "Si₁₀H₁₇O⁻ + H₄PO₄⁺ + 3 H₂O", "free_energy_at_25_C_kJ_per_mol": {"ωB97M-V": 144.3, "PBE0-D3(BJ)": 136.6, "r²SCAN-D4": 135.7, "LC-ωPBE-D3(BJ)": 155.3, "ωB97M-V in C-PCM": 149.6}, "energy_without_thermal_terms_by_ωB97M-V_kJ_per_mol": 94.2, "centre": "Si8", "centre's_charge": 0.58, "centre's_neighbours": [{"atoms": "Si8–Si10", "group": "SiH₂(Si), which leaves", "length_ang": 2.888, "bond_order": 0.39, "charge": -0.19}, {"atoms": "Si8–Si7", "group": "SiH₂(Si)", "length_ang": 2.347, "bond_order": 0.95, "charge": 0.19, "angle_from_the_leaving_atom": 85}, {"atoms": "Si8–Si9", "group": "SiH₂(Si)", "length_ang": 2.343, "bond_order": 0.96, "charge": 0.2, "angle_from_the_leaving_atom": 86}, {"atoms": "Si8–O11", "group": "OH", "length_ang": 1.731, "bond_order": 0.62, "charge": -0.81, "hydrogen_bonds_accepted": 1, "angle_from_the_leaving_atom": 82}, {"atoms": "Si8–H31", "group": "H", "length_ang": 1.538, "bond_order": 0.74, "charge": -0.24, "angle_from_the_leaving_atom": 171}]}, {"point": "saddle 2", "what": "Between the two ends of its descents, Si8–Si10 breaks.", "unstable_mode_per_cm": "56i", "that_mode_mostly_changes": ["Si8–Si10"], "free_energy_at_25_C_kJ_per_mol": {"ωB97M-V": 143.5, "PBE0-D3(BJ)": 139.0, "r²SCAN-D4": 140.4, "LC-ωPBE-D3(BJ)": 156.8, "ωB97M-V in C-PCM": 150.1}, "energy_without_thermal_terms_by_ωB97M-V_kJ_per_mol": 92.1, "note": "By ωB97M-V, with the thermal terms, it lies under a neighbouring minimum, and so is no barrier from that side.", "centre": "Si8", "centre's_charge": 0.61, "centre's_neighbours": [{"atoms": "Si8–Si10", "group": "SiH₂(Si), which leaves", "length_ang": 3.106, "bond_order": 0.24, "charge": -0.26}, {"atoms": "Si8–Si7", "group": "SiH₂(Si)", "length_ang": 2.346, "bond_order": 0.96, "charge": 0.19, "angle_from_the_leaving_atom": 80}, {"atoms": "Si8–Si9", "group": "SiH₂(Si)", "length_ang": 2.342, "bond_order": 0.97, "charge": 0.21, "angle_from_the_leaving_atom": 82}, {"atoms": "Si8–O11", "group": "OH", "length_ang": 1.718, "bond_order": 0.65, "charge": -0.81, "hydrogen_bonds_accepted": 1, "angle_from_the_leaving_atom": 79}, {"atoms": "Si8–H31", "group": "H", "length_ang": 1.52, "bond_order": 0.8, "charge": -0.21, "angle_from_the_leaving_atom": 172}]}, {"point": "intermediate 2", "what": "an intermediate with the bond broken and a new group on the centre", "molecules": "Si₁₀H₁₇O⁻ + H₄PO₄⁺ + 3 H₂O", "free_energy_at_25_C_kJ_per_mol": {"ωB97M-V": 136.8, "PBE0-D3(BJ)": 132.5, "r²SCAN-D4": 127.8, "LC-ωPBE-D3(BJ)": 151.5, "ωB97M-V in C-PCM": 143.8}, "energy_without_thermal_terms_by_ωB97M-V_kJ_per_mol": 92.9, "centre": "Si8", "centre's_charge": 0.68, "centre's_neighbours": [{"atoms": "Si8–Si10", "group": "SiH₂(Si), which leaves", "length_ang": 4.158, "bond_order": 0, "charge": -0.25}, {"atoms": "Si8–Si7", "group": "SiH₂(Si)", "length_ang": 2.353, "bond_order": 0.95, "charge": 0.17, "angle_from_the_leaving_atom": 103}, {"atoms": "Si8–Si9", "group": "SiH₂(Si)", "length_ang": 2.364, "bond_order": 0.96, "charge": 0.19, "angle_from_the_leaving_atom": 78}, {"atoms": "Si8–O11", "group": "OH", "length_ang": 1.679, "bond_order": 0.72, "charge": -0.85, "hydrogen_bonds_accepted": 1, "angle_from_the_leaving_atom": 43}, {"atoms": "Si8–H31", "group": "H", "length_ang": 1.49, "bond_order": 0.93, "charge": -0.13, "angle_from_the_leaving_atom": 143}]}, {"point": "saddle 3", "what": "Between the two ends of its descents, H36 moves from O11 to Si10 and H37 moves from O14 to O11.", "unstable_mode_per_cm": "632i", "that_mode_mostly_changes": ["O11–H37", "O14–H37", "Si10–H36", "O11–H36"], "free_energy_at_25_C_kJ_per_mol": {"ωB97M-V": 135.2, "PBE0-D3(BJ)": 127.7, "r²SCAN-D4": 120.6, "LC-ωPBE-D3(BJ)": 145.8, "ωB97M-V in C-PCM": 141.3}, "energy_without_thermal_terms_by_ωB97M-V_kJ_per_mol": 100.0, "note": "By ωB97M-V, with the thermal terms, it lies under a neighbouring minimum, and so is no barrier from that side.", "centre": "Si8", "centre's_charge": 0.67, "centre's_neighbours": [{"atoms": "Si8–Si10", "group": "SiH₂(Si), which leaves", "length_ang": 4.128, "bond_order": 0, "charge": -0.18}, {"atoms": "Si8–Si7", "group": "SiH₂(Si)", "length_ang": 2.352, "bond_order": 0.96, "charge": 0.18, "angle_from_the_leaving_atom": 104}, {"atoms": "Si8–Si9", "group": "SiH₂(Si)", "length_ang": 2.364, "bond_order": 0.97, "charge": 0.2, "angle_from_the_leaving_atom": 77}, {"atoms": "Si8–O11", "group": "OH", "length_ang": 1.683, "bond_order": 0.71, "charge": -0.83, "hydrogen_bonds_accepted": 1, "angle_from_the_leaving_atom": 41}, {"atoms": "Si8–H31", "group": "H", "length_ang": 1.49, "bond_order": 0.93, "charge": -0.13, "angle_from_the_leaving_atom": 141}], "other_changing_bonds": [{"atoms": "Si10–H36", "length_ang": 1.969, "bond_order": 0.37}, {"atoms": "O11–H36", "length_ang": 1.108, "bond_order": 0.52}, {"atoms": "O11–H37", "length_ang": 1.269, "bond_order": 0.35}, {"atoms": "O14–H37", "length_ang": 1.144, "bond_order": 0.48}]}, {"point": "the products' complex", "molecules": "Si₁₀H₁₈O + H₃PO₄ + 3 H₂O", "free_energy_at_25_C_kJ_per_mol": {"ωB97M-V": -11.1, "PBE0-D3(BJ)": 5.6, "r²SCAN-D4": -2.9, "LC-ωPBE-D3(BJ)": -0.1, "ωB97M-V in C-PCM": -4.7}, "energy_without_thermal_terms_by_ωB97M-V_kJ_per_mol": -60.8, "centre": "Si8", "centre's_charge": 0.69, "centre's_neighbours": [{"atoms": "Si8–Si10", "group": "SiH₃(Si), which leaves", "length_ang": 4.839, "bond_order": 0, "charge": 0.4}, {"atoms": "Si8–Si7", "group": "SiH₂(Si)", "length_ang": 2.351, "bond_order": 0.96, "charge": 0.18}, {"atoms": "Si8–Si9", "group": "SiH₂(Si)", "length_ang": 2.349, "bond_order": 0.97, "charge": 0.21}, {"atoms": "Si8–O11", "group": "OH", "length_ang": 1.672, "bond_order": 0.74, "charge": -0.87, "hydrogen_bonds_accepted": 1}, {"atoms": "Si8–H31", "group": "H", "length_ang": 1.494, "bond_order": 0.9, "charge": -0.16}]}], "barrier": {"at_25_C_kJ_per_mol": {"ωB97M-V": 158.6}, "range_over_the_methods_kJ_per_mol": 14.6, "that_range_as_percent_of_ωB97M-V's_barrier": 9, "by_ωB97M-V_it_runs": "from the separate reactants to saddle 1", "its_parts_by_ωB97M-V_kJ_per_mol": {"energy_in_a_vacuum": 126.7, "the_continuum": -17.6, "zero_point_energy": -3.0, "thermal_enthalpy": 3.1, "minus_T_times_entropy": 49.3}, "the_same_rise_by_the_structures'_B3LYP-D4_kJ_per_mol": 188.3}, "rates": [{"celsius": 25, "barrier_by_ωB97M-V_kJ_per_mol": 158.6, "log10_of_the_rate_per_second_with_1_mol_per_L_of_etchant": {"ωB97M-V": -15.0, "PBE0-D3(BJ)": -15.3, "r²SCAN-D4": -15.3, "LC-ωPBE-D3(BJ)": -17.5, "ωB97M-V in C-PCM": -16.9}, "log10_of_the_dilute_rate_constant_from_the_separate_reactants_by_ωB97M-V_L_per_mol_s": -15.0}, {"celsius": 80, "barrier_by_ωB97M-V_kJ_per_mol": 168.6, "log10_of_the_rate_per_second_with_1_mol_per_L_of_etchant": {"ωB97M-V": -12.1, "PBE0-D3(BJ)": -12.4, "r²SCAN-D4": -12.3, "LC-ωPBE-D3(BJ)": -14.2, "ωB97M-V in C-PCM": -13.7}}, {"celsius": 160, "barrier_by_ωB97M-V_kJ_per_mol": 183.3, "log10_of_the_rate_per_second_with_1_mol_per_L_of_etchant": {"ωB97M-V": -9.1, "PBE0-D3(BJ)": -9.4, "r²SCAN-D4": -9.4, "LC-ωPBE-D3(BJ)": -10.9, "ωB97M-V in C-PCM": -10.5}}], "another_path": {"mechanism": "associative: the centre takes a new group, and the bond breaks afterwards", "points": ["the reactants' complex", {"point": "saddle 4", "what": "Between the two ends of its descents, Si8–O17 forms.", "unstable_mode_per_cm": "48i", "that_mode_mostly_changes": ["Si8–Si10"], "free_energy_at_25_C_kJ_per_mol": {"ωB97M-V": 167.9, "PBE0-D3(BJ)": 160.7, "r²SCAN-D4": 159.9, "LC-ωPBE-D3(BJ)": 177.7, "ωB97M-V in C-PCM": 181.4}, "energy_without_thermal_terms_by_ωB97M-V_kJ_per_mol": 112.4, "centre": "Si8", "centre's_charge": 0.49, "centre's_neighbours": [{"atoms": "Si8–Si10", "group": "SiH₂(Si), which leaves", "length_ang": 2.767, "bond_order": 0.52, "charge": -0.09}, {"atoms": "Si8–Si7", "group": "SiH₂(Si)", "length_ang": 2.345, "bond_order": 0.96, "charge": 0.21, "angle_from_the_leaving_atom": 91}, {"atoms": "Si8–Si9", "group": "SiH₂(Si)", "length_ang": 2.354, "bond_order": 0.96, "charge": 0.2, "angle_from_the_leaving_atom": 88}, {"atoms": "Si8–O17", "group": "OH₂", "length_ang": 1.806, "bond_order": 0.5, "charge": -0.71, "hydrogen_bonds_accepted": 0, "angle_from_the_leaving_atom": 80}, {"atoms": "Si8–H31", "group": "H", "length_ang": 1.531, "bond_order": 0.77, "charge": -0.24, "angle_from_the_leaving_atom": 166}]}, {"point": "intermediate 3", "what": "an adduct", "molecules": "Si₁₀H₁₈O + H₃PO₄ + 3 H₂O", "free_energy_at_25_C_kJ_per_mol": {"ωB97M-V": 162.1, "PBE0-D3(BJ)": 157.6, "r²SCAN-D4": 157.7, "LC-ωPBE-D3(BJ)": 174.3, "ωB97M-V in C-PCM": 164.4}, "energy_without_thermal_terms_by_ωB97M-V_kJ_per_mol": 115.8, "centre": "Si8", "centre's_charge": 0.52, "centre's_neighbours": [{"atoms": "Si8–Si10", "group": "SiH₂(Si), which leaves", "length_ang": 2.866, "bond_order": 0.4, "charge": -0.14}, {"atoms": "Si8–Si7", "group": "SiH₂(Si)", "length_ang": 2.338, "bond_order": 0.97, "charge": 0.22, "angle_from_the_leaving_atom": 86}, {"atoms": "Si8–Si9", "group": "SiH₂(Si)", "length_ang": 2.344, "bond_order": 0.97, "charge": 0.21, "angle_from_the_leaving_atom": 84}, {"atoms": "Si8–O17", "group": "OH₂", "length_ang": 1.794, "bond_order": 0.53, "charge": -0.7, "hydrogen_bonds_accepted": 0, "angle_from_the_leaving_atom": 79}, {"atoms": "Si8–H31", "group": "H", "length_ang": 1.524, "bond_order": 0.79, "charge": -0.22, "angle_from_the_leaving_atom": 168}]}, {"point": "saddle 5", "what": "Between the two ends of its descents, Si8–Si10 breaks and H41 moves from O17 to O16.", "unstable_mode_per_cm": "54i", "that_mode_mostly_changes": ["O16–H41", "O17–H41"], "free_energy_at_25_C_kJ_per_mol": {"ωB97M-V": 165.6, "PBE0-D3(BJ)": 160.0, "r²SCAN-D4": 161.8, "LC-ωPBE-D3(BJ)": 177.2, "ωB97M-V in C-PCM": 177.7}, "energy_without_thermal_terms_by_ωB97M-V_kJ_per_mol": 112.7, "centre": "Si8", "centre's_charge": 0.58, "centre's_neighbours": [{"atoms": "Si8–Si10", "group": "SiH₂(Si), which leaves", "length_ang": 3.059, "bond_order": 0.24, "charge": -0.21}, {"atoms": "Si8–Si7", "group": "SiH₂(Si)", "length_ang": 2.334, "bond_order": 0.98, "charge": 0.22, "angle_from_the_leaving_atom": 80}, {"atoms": "Si8–Si9", "group": "SiH₂(Si)", "length_ang": 2.338, "bond_order": 0.97, "charge": 0.21, "angle_from_the_leaving_atom": 79}, {"atoms": "Si8–O17", "group": "OH₂", "length_ang": 1.752, "bond_order": 0.59, "charge": -0.73, "hydrogen_bonds_accepted": 0, "angle_from_the_leaving_atom": 77}, {"atoms": "Si8–H31", "group": "H", "length_ang": 1.515, "bond_order": 0.82, "charge": -0.2, "angle_from_the_leaving_atom": 172}], "other_changing_bonds": [{"atoms": "O16–H41", "length_ang": 1.3, "bond_order": 0.33}, {"atoms": "O17–H41", "length_ang": 1.12, "bond_order": 0.49}]}, "intermediate 2", "saddle 3", "the products' complex"], "barrier_at_25_C_kJ_per_mol": {"ωB97M-V": 167.9, "PBE0-D3(BJ)": 160.7, "r²SCAN-D4": 161.8, "LC-ωPBE-D3(BJ)": 177.7, "ωB97M-V in C-PCM": 181.4}}, "a_third_path": {"mechanism": "direct: no adduct of the new group was found to lie on the path", "points": ["the reactants' complex", {"point": "saddle 6", "what": "Between the two ends of its descents, Si8–O17 forms, Si8–Si10 breaks and H41 moves from O17 to O16.", "unstable_mode_per_cm": "93i", "that_mode_mostly_changes": ["O16–H41", "O17–H41"], "free_energy_at_25_C_kJ_per_mol": {"ωB97M-V": 169.0, "PBE0-D3(BJ)": 161.7, "r²SCAN-D4": 158.9, "LC-ωPBE-D3(BJ)": 179.6, "ωB97M-V in C-PCM": 182.6}, "energy_without_thermal_terms_by_ωB97M-V_kJ_per_mol": 114.6, "centre": "Si8", "centre's_charge": 0.5, "centre's_neighbours": [{"atoms": "Si8–Si10", "group": "SiH₂(Si), which leaves", "length_ang": 2.849, "bond_order": 0.43, "charge": -0.15}, {"atoms": "Si8–Si7", "group": "SiH₂(Si)", "length_ang": 2.34, "bond_order": 0.97, "charge": 0.21, "angle_from_the_leaving_atom": 87}, {"atoms": "Si8–Si9", "group": "SiH₂(Si)", "length_ang": 2.344, "bond_order": 0.97, "charge": 0.21, "angle_from_the_leaving_atom": 85}, {"atoms": "Si8–O17", "group": "OH₂", "length_ang": 1.798, "bond_order": 0.53, "charge": -0.72, "hydrogen_bonds_accepted": 1, "angle_from_the_leaving_atom": 79}, {"atoms": "Si8–H31", "group": "H", "length_ang": 1.528, "bond_order": 0.78, "charge": -0.23, "angle_from_the_leaving_atom": 167}], "other_changing_bonds": [{"atoms": "O16–H41", "length_ang": 1.309, "bond_order": 0.33}, {"atoms": "O17–H41", "length_ang": 1.119, "bond_order": 0.5}]}, "intermediate 2", "saddle 3", "the products' complex"], "barrier_at_25_C_kJ_per_mol": {"ωB97M-V": 169.0, "PBE0-D3(BJ)": 161.7, "r²SCAN-D4": 158.9, "LC-ωPBE-D3(BJ)": 179.6, "ωB97M-V in C-PCM": 182.6}}, "net_reaction": {"about": "That bond's reaction with the neutral reagent, between separate molecules in the continuum with no explicit water, each at 1 mol/L but for water, which is pure. Against eight measured equilibria, ωB97M-V's net reactions are 28 kJ/mol (109%) too favourable for the four in which HF replaces a borate's OH, and 6 (47%) off on average for the rest.", "smiles": "O + [SiH2]1[SiH]2[SiH2][SiH]3[SiH2][SiH]1[SiH2][SiH]([SiH2]2)[SiH2]3 >> O[SiH]1[SiH2][SiH]2[SiH2][SiH]([SiH3])[SiH2][SiH]([SiH2]1)[SiH2]2", "free_energy_at_25_C_kJ_per_mol": {"ωB97M-V": -21.1, "PBE0-D3(BJ)": -3.4, "r²SCAN-D4": -17.6, "LC-ωPBE-D3(BJ)": -3.9, "CCSD(T)": -12.3, "ωB97M-V in C-PCM": -22.0}, "energy_without_thermal_terms_by_ωB97M-V_kJ_per_mol": -39.2}, "other_saddles_or_held_points": {"about": "These are the structures' own B3LYP-D4 energies, with no thermal terms, above the reactants' complex. None is on the paths above.", "list": [{"between": ["the products' complex", "intermediate 1"], "is_a_saddle": true, "energy_kJ_per_mol": 139.5, "changing_bonds_ang": ["Si–Si 3.36", "Si–H 2.53"]}, {"between": ["intermediate 2", "an intermediate with the bond broken and a new group on the centre"], "is_a_saddle": true, "energy_kJ_per_mol": 144.8, "changing_bonds_ang": ["O–H 1.29", "O–H 1.13"]}, {"between": ["the reactants' complex", "an intermediate with the bond broken and a new group on the centre"], "is_a_saddle": true, "energy_kJ_per_mol": 147.2, "changing_bonds_ang": ["Si–Si 2.79", "Si–O 1.84"]}, {"between": ["intermediate 3", "an intermediate with the bond broken and a new group on the centre"], "is_a_saddle": true, "energy_kJ_per_mol": 151.6, "changing_bonds_ang": ["Si–Si 2.87", "O–H 1.28", "O–H 1.14"]}]}, "starts_in_the_search": 8661, "series": ["A bond at a corner of a ten-atom cage cut from silicon and capped with H, as on a (111) face, in which what changes is the centre's groups", "Si–Si bonds of a centre with H in cages cut from silicon, in which what changes is the site", "MH–M′ in a ten-atom cage, as on a (111) face, in which what changes is the elements", "SiH–Si at a corner of a ten-atom cage cut from silicon and capped with H, as on a (111) face with each etchant"], "structures_ang": {"the separate cluster": ["Si 2.608 -0.470 -0.555", "Si 1.339 -1.629 1.045", "Si -0.480 -2.666 -0.016", "Si -1.821 -1.046 -1.058", "Si -0.543 0.114 -2.649", "Si 1.279 1.159 -1.601", "Si 0.479 2.664 0.014", "Si -0.793 1.516 1.619", "Si 0.545 -0.113 2.651", "Si -2.605 0.468 0.556", "H 3.126 -1.426 -1.574", "H 3.776 0.179 0.103", "H 2.189 -2.660 1.708", "H -1.287 -3.418 0.986", "H 0.016 -3.638 -1.030", "H -2.979 -1.706 -1.727", "H -0.052 -0.833 -3.688", "H -1.392 1.138 -3.322", "H 2.089 1.896 -2.615", "H -0.364 3.701 -0.643", "H 1.624 3.352 0.674", "H -1.299 2.478 2.642", "H -0.253 -0.840 3.678", "H 1.694 0.539 3.339", "H -3.433 -0.253 1.562", "H -3.466 1.494 -0.097"], "the reactants' complex": ["Si 0.838 -2.403 -0.506", "Si 2.425 -0.958 -1.453", "Si 2.319 -1.256 -3.781", "Si 0.174 -0.682 -4.551", "Si -1.411 -2.069 -3.510", "Si -1.317 -1.766 -1.182", "Si -1.845 0.486 -0.782", "Si -0.182 1.866 -1.692", "Si 2.004 1.313 -1.047", "Si -0.279 1.562 -4.021", "O -2.662 2.797 2.736", "O 0.133 0.843 4.349", "P 0.618 1.234 2.897", "O 0.314 0.011 1.961", "O 2.176 1.303 3.006", "O 0.047 2.522 2.418", "O -1.683 -1.425 2.781", "O -2.497 0.668 4.375", "O 3.434 -0.921 2.549", "H 0.978 -2.491 0.971", "H 1.090 -3.767 -1.055", "H 3.791 -1.313 -0.966", "H 2.612 -2.673 -4.133", "H 3.337 -0.400 -4.452", "H 0.107 -0.870 -6.030", "H -2.775 -1.737 -4.011", "H -1.134 -3.492 -3.855", "H -2.332 -2.644 -0.526", "H -3.107 0.774 -1.525", "H -2.106 0.768 0.649", "H -0.464 3.294 -1.366", "H 2.933 2.099 -1.910", "H 2.287 1.687 0.358", "H -1.630 1.929 -4.531", "H 0.716 2.442 -4.696", "H -3.083 2.560 1.896", "H -1.691 2.754 2.553", "H -0.868 0.794 4.462", "H -0.474 -0.574 2.228", "H 2.674 0.433 2.840", "H -2.146 -0.781 3.366", "H -2.336 -1.679 2.110", "H -2.718 1.464 3.818", "H -3.026 0.729 5.185", "H 3.996 -0.845 1.761", "H 2.765 -1.584 2.310"], "saddle 1": ["Si 2.665 -1.371 -3.447", "Si 1.376 -3.205 -2.765", "Si 2.743 -4.395 -1.280", "Si 3.046 -3.082 0.641", "Si 4.160 -1.101 0.073", "Si 2.957 0.033 -1.589", "Si 0.902 0.776 -0.721", "Si -0.078 -0.658 0.839", "Si -0.392 -2.318 -1.477", "Si 0.991 -2.569 1.663", "O -1.832 4.351 1.154", "O -5.232 1.801 0.075", "P -4.375 2.019 1.377", "O -2.944 1.402 1.161", "O -5.203 1.095 2.344", "O -4.199 3.424 1.813", "O -0.017 0.426 2.229", "O -2.046 3.372 -1.225", "O -0.126 3.068 2.481", "H 3.999 -1.756 -3.996", "H 1.971 -0.596 -4.518", "H 1.101 -4.069 -3.960", "H 2.100 -5.681 -0.875", "H 4.073 -4.750 -1.859", "H 3.880 -3.831 1.632", "H 4.310 -0.233 1.277", "H 5.535 -1.411 -0.417", "H 3.737 1.243 -1.996", "H -0.041 1.006 -1.852", "H 1.164 2.136 -0.147", "H -1.562 -0.835 0.721", "H -1.216 -3.554 -1.171", "H -1.261 -1.664 -2.534", "H 0.090 -3.752 1.544", "H 1.276 -2.439 3.131", "H -1.832 4.003 0.193", "H -2.739 4.085 1.506", "H -4.940 2.309 -0.704", "H -2.864 0.459 0.920", "H -1.114 3.802 1.690", "H -0.367 0.063 3.058", "H -4.907 1.089 3.273", "H -2.189 2.421 -1.085", "H -1.273 3.427 -1.809", "H -0.096 2.076 2.336", "H 0.770 3.388 2.295"], "intermediate 1": ["Si 1.632 -3.812 1.784", "Si -0.702 -3.983 1.661", "Si -1.676 -3.046 3.579", "Si -1.118 -0.772 3.666", "Si 1.202 -0.699 3.974", "Si 2.222 -1.561 2.046", "Si 1.592 -0.270 0.179", "Si -0.422 -0.895 -0.852", "Si -1.428 -2.942 -0.318", "Si -1.653 0.125 1.555", "O -1.462 0.279 -1.584", "O 1.080 2.439 -1.939", "P 0.476 2.576 -3.362", "O -0.884 1.848 -3.426", "O 1.493 2.000 -4.362", "O 0.278 4.051 -3.775", "O -0.321 3.474 -0.040", "O 1.916 -0.472 -4.070", "O -1.147 5.265 -2.062", "H 2.248 -4.367 0.544", "H 2.151 -4.611 2.932", "H -1.080 -5.426 1.566", "H -3.155 -3.227 3.499", "H -1.211 -3.794 4.784", "H -1.783 -0.161 4.861", "H 1.632 -1.472 5.175", "H 1.668 0.705 4.171", "H 3.707 -1.462 2.180", "H 2.724 -0.327 -0.799", "H 1.523 1.141 0.648", "H 0.127 -1.240 -2.247", "H -2.903 -2.731 -0.237", "H -1.224 -3.935 -1.421", "H -1.394 1.610 1.771", "H -3.167 0.122 1.608", "H -2.056 0.741 -0.969", "H -1.114 1.160 -2.663", "H 0.534 2.807 -1.157", "H -0.331 4.592 -3.124", "H 1.693 0.978 -4.261", "H 0.244 3.946 0.595", "H -0.807 2.816 0.494", "H 2.776 -0.626 -3.644", "H 1.253 -0.785 -3.415", "H -1.041 4.692 -1.270", "H -2.094 5.244 -2.275"], "saddle 2": ["Si 1.558 -3.849 1.741", "Si -0.782 -3.956 1.685", "Si -1.679 -2.978 3.620", "Si -1.072 -0.716 3.677", "Si 1.257 -0.710 3.921", "Si 2.207 -1.611 1.975", "Si 1.567 -0.316 0.117", "Si -0.367 -1.030 -1.003", "Si -1.525 -2.940 -0.300", "Si -1.652 0.150 1.566", "O -1.399 0.171 -1.668", "O 1.060 2.471 -1.921", "P 0.482 2.604 -3.353", "O -0.859 1.840 -3.451", "O 1.536 2.068 -4.337", "O 0.243 4.073 -3.763", "O -0.380 3.455 -0.031", "O 2.230 -0.329 -3.928", "O -1.258 5.220 -2.065", "H 2.126 -4.425 0.488", "H 2.087 -4.652 2.880", "H -1.198 -5.391 1.614", "H -3.163 -3.132 3.578", "H -1.202 -3.742 4.810", "H -1.673 -0.103 4.907", "H 1.706 -1.487 5.113", "H 1.773 0.680 4.095", "H 3.698 -1.546 2.067", "H 2.718 -0.327 -0.842", "H 1.433 1.089 0.582", "H 0.176 -1.433 -2.365", "H -2.974 -2.609 -0.187", "H -1.435 -3.991 -1.364", "H -1.381 1.634 1.794", "H -3.162 0.176 1.718", "H -1.944 0.612 -0.991", "H -1.070 1.122 -2.722", "H 0.491 2.818 -1.143", "H -0.396 4.590 -3.121", "H 1.834 1.079 -4.187", "H 0.171 3.954 0.594", "H -0.837 2.784 0.515", "H 2.919 -0.340 -3.241", "H 1.471 -0.785 -3.515", "H -1.136 4.651 -1.272", "H -2.200 5.156 -2.289"], "intermediate 2": ["Si 1.625 -3.581 2.169", "Si -0.681 -3.842 1.834", "Si -1.720 -2.423 3.386", "Si -1.350 -0.153 2.925", "Si 0.971 0.192 2.749", "Si 2.219 -1.399 1.545", "Si 2.046 -1.386 -0.793", "Si -0.121 -1.792 -1.613", "Si -1.251 -3.494 -0.422", "Si -2.553 0.383 0.966", "O -1.039 -0.387 -1.684", "O 1.042 2.375 -0.870", "P 0.718 2.585 -2.374", "O -0.549 1.800 -2.777", "O 1.953 2.121 -3.166", "O 0.508 4.074 -2.710", "O -0.591 3.458 0.810", "O 1.858 0.048 -4.605", "O -0.920 5.387 -1.119", "H 2.407 -4.561 1.363", "H 1.936 -3.832 3.606", "H -1.060 -5.255 2.143", "H -3.187 -2.701 3.399", "H -1.201 -2.826 4.727", "H -1.722 0.570 4.188", "H 1.575 0.182 4.116", "H 1.265 1.540 2.184", "H 3.660 -1.178 1.874", "H 2.897 -2.514 -1.279", "H 2.595 -0.137 -1.383", "H 0.001 -2.245 -3.027", "H -2.723 -3.305 -0.566", "H -0.904 -4.763 -1.129", "H -2.669 1.889 1.195", "H -3.937 0.012 1.464", "H -1.594 -0.155 -0.830", "H -0.723 0.865 -2.329", "H 0.395 2.770 -0.184", "H -0.117 4.636 -2.075", "H 1.891 1.250 -3.731", "H -0.189 3.652 1.673", "H -1.364 2.884 0.999", "H 2.413 -0.669 -4.257", "H 0.962 -0.327 -4.652", "H -0.928 4.793 -0.331", "H -1.845 5.455 -1.408"], "saddle 3": ["Si 1.602 -3.589 2.163", "Si -0.708 -3.823 1.834", "Si -1.725 -2.396 3.393", "Si -1.332 -0.134 2.917", "Si 0.991 0.197 2.731", "Si 2.221 -1.415 1.536", "Si 2.052 -1.399 -0.803", "Si -0.128 -1.769 -1.603", "Si -1.286 -3.454 -0.417", "Si -2.530 0.402 0.958", "O -1.024 -0.345 -1.616", "O 1.091 2.403 -0.879", "P 0.717 2.558 -2.385", "O -0.514 1.727 -2.740", "O 1.966 2.127 -3.185", "O 0.484 4.047 -2.740", "O -0.567 3.474 0.812", "O 1.897 0.012 -4.595", "O -0.972 5.357 -1.145", "H 2.369 -4.578 1.354", "H 1.913 -3.842 3.599", "H -1.106 -5.232 2.138", "H -3.194 -2.656 3.421", "H -1.195 -2.793 4.732", "H -1.712 0.615 4.161", "H 1.592 0.191 4.099", "H 1.290 1.539 2.155", "H 3.664 -1.208 1.869", "H 2.889 -2.534 -1.295", "H 2.607 -0.152 -1.391", "H -0.043 -2.203 -3.027", "H -2.753 -3.233 -0.553", "H -0.965 -4.723 -1.136", "H -2.679 1.904 1.161", "H -3.918 -0.020 1.385", "H -1.618 -0.103 -0.713", "H -0.725 0.735 -2.211", "H 0.442 2.784 -0.196", "H -0.145 4.595 -2.114", "H 1.918 1.250 -3.728", "H -0.172 3.687 1.673", "H -1.339 2.903 1.007", "H 2.484 -0.682 -4.254", "H 1.013 -0.392 -4.610", "H -0.948 4.776 -0.347", "H -1.903 5.392 -1.417"], "the products' complex": ["Si 1.226 -2.713 -3.455", "Si 2.599 -1.643 -1.878", "Si 2.798 -3.014 0.019", "Si 0.717 -3.568 0.960", "Si -0.689 -4.491 -0.679", "Si -0.904 -3.067 -2.532", "Si -1.908 -1.036 -1.872", "Si -0.420 0.754 -2.199", "Si 1.736 0.479 -1.309", "Si -0.246 -1.686 1.975", "O -1.057 2.201 -1.652", "O -2.921 3.577 1.198", "P -1.495 3.481 1.598", "O -1.225 2.081 2.273", "O -0.457 3.641 0.426", "O -1.107 4.613 2.606", "O 1.266 4.394 3.592", "O 1.324 1.714 2.911", "O -3.624 2.563 -1.228", "H 1.125 -1.890 -4.692", "H 1.827 -4.025 -3.826", "H 3.960 -1.455 -2.460", "H 3.644 -2.331 1.038", "H 3.493 -4.271 -0.378", "H 0.939 -4.594 2.022", "H -0.116 -5.793 -1.124", "H -2.031 -4.760 -0.093", "H -1.777 -3.725 -3.547", "H -3.109 -0.797 -2.722", "H -2.372 -1.127 -0.463", "H -0.225 0.825 -3.679", "H 2.615 1.528 -1.900", "H 1.757 0.659 0.165", "H 0.574 -1.273 3.145", "H -1.626 -1.980 2.442", "H -0.160 4.575 2.990", "H -0.301 -0.558 1.019", "H -3.474 2.913 -0.313", "H -0.268 1.896 2.516", "H -0.628 3.057 -0.384", "H 1.931 4.906 3.106", "H 1.456 3.450 3.384", "H 1.831 1.444 2.128", "H 1.484 1.020 3.571", "H -2.058 2.293 -1.592", "H -4.108 1.732 -1.108"], "saddle 4": ["Si 0.157 1.085 -4.759", "Si 1.516 -0.510 -3.706", "Si 3.350 0.559 -2.715", "Si 2.535 2.007 -1.067", "Si 1.323 3.674 -2.177", "Si -0.545 2.681 -3.190", "Si -1.962 1.655 -1.617", "Si -1.209 -0.401 -0.778", "Si 0.246 -1.684 -2.112", "Si 1.023 0.820 0.309", "O -0.848 -3.069 3.416", "O -0.888 -1.033 4.879", "P -0.682 0.310 4.233", "O -1.031 1.478 5.267", "O 0.890 0.419 3.946", "O -1.461 0.645 2.992", "O -1.468 -0.787 0.967", "O 1.191 -2.772 1.867", "O -2.985 -2.791 1.857", "H 0.908 1.747 -5.864", "H -1.031 0.418 -5.367", "H 1.993 -1.492 -4.727", "H 4.139 1.282 -3.754", "H 4.249 -0.469 -2.115", "H 3.689 2.634 -0.349", "H 0.854 4.715 -1.217", "H 2.142 4.369 -3.212", "H -1.342 3.729 -3.896", "H -3.307 1.521 -2.259", "H -2.150 2.591 -0.469", "H -2.461 -1.244 -1.041", "H -0.527 -2.729 -2.853", "H 1.183 -2.434 -1.223", "H 1.924 -0.207 0.973", "H 0.811 1.792 1.454", "H -0.051 -2.953 2.782", "H -1.678 -3.035 2.855", "H -0.866 -2.226 4.042", "H -0.638 1.371 6.150", "H 1.122 1.095 3.282", "H -1.398 -0.146 1.800", "H -2.128 -1.504 1.188", "H 1.062 -3.197 1.003", "H 1.367 -1.837 1.654", "H -3.817 -2.560 2.304", "H -3.204 -3.518 1.250"], "intermediate 3": ["Si -0.036 1.030 -4.724", "Si 1.381 -0.591 -3.799", "Si 3.298 0.437 -2.926", "Si 2.624 1.865 -1.199", "Si 1.369 3.567 -2.205", "Si -0.587 2.616 -3.087", "Si -1.934 1.593 -1.451", "Si -1.255 -0.556 -0.827", "Si 0.234 -1.804 -2.140", "Si 1.118 0.691 0.186", "O -0.827 -2.846 3.722", "O -0.822 -0.687 4.922", "P -0.672 0.599 4.086", "O -0.986 1.796 5.071", "O 0.872 0.785 3.811", "O -1.480 0.654 2.832", "O -1.370 -0.968 0.914", "O 1.267 -2.759 2.009", "O -2.929 -2.831 1.859", "H 0.638 1.696 -5.875", "H -1.277 0.387 -5.245", "H 1.768 -1.564 -4.866", "H 4.020 1.160 -4.012", "H 4.219 -0.619 -2.413", "H 3.835 2.460 -0.550", "H 0.987 4.606 -1.205", "H 2.111 4.262 -3.296", "H -1.418 3.686 -3.717", "H -3.335 1.583 -1.981", "H -1.963 2.445 -0.228", "H -2.528 -1.360 -1.066", "H -0.502 -2.911 -2.828", "H 1.230 -2.465 -1.249", "H 2.027 -0.315 0.870", "H 0.956 1.693 1.321", "H -0.051 -2.823 3.100", "H -1.618 -2.903 3.143", "H -0.835 -1.627 4.390", "H -1.903 1.833 5.398", "H 1.074 1.194 2.938", "H -1.344 -0.273 1.681", "H -2.029 -1.687 1.186", "H 1.435 -1.884 1.614", "H 2.111 -3.008 2.419", "H -3.054 -3.624 1.313", "H -3.823 -2.539 2.103"], "saddle 5": ["Si -0.123 1.012 -4.632", "Si 1.273 -0.632 -3.718", "Si 3.255 0.357 -2.945", "Si 2.699 1.846 -1.227", "Si 1.457 3.555 -2.237", "Si -0.564 2.641 -3.006", "Si -1.907 1.699 -1.318", "Si -1.465 -0.543 -0.842", "Si 0.118 -1.790 -2.026", "Si 1.134 0.739 0.139", "O -0.744 -2.872 3.618", "O -1.014 -0.660 4.788", "P -0.810 0.575 3.959", "O -1.200 1.879 4.789", "O 0.753 0.669 3.657", "O -1.592 0.713 2.672", "O -1.489 -0.898 0.873", "O 1.283 -2.635 2.062", "O -2.763 -2.981 1.890", "H 0.536 1.638 -5.814", "H -1.398 0.400 -5.104", "H 1.592 -1.636 -4.779", "H 3.951 1.010 -4.092", "H 4.160 -0.720 -2.447", "H 3.958 2.427 -0.658", "H 1.146 4.639 -1.259", "H 2.152 4.203 -3.388", "H -1.390 3.720 -3.631", "H -3.328 1.852 -1.772", "H -1.799 2.492 -0.063", "H -2.765 -1.266 -1.128", "H -0.569 -2.944 -2.691", "H 1.086 -2.398 -1.071", "H 2.024 -0.268 0.851", "H 1.022 1.760 1.265", "H 0.074 -2.766 3.007", "H -1.539 -2.983 3.018", "H -0.864 -1.967 4.126", "H -0.815 1.921 5.682", "H 0.974 1.186 2.850", "H -1.499 -0.140 1.697", "H -2.034 -1.685 1.171", "H 1.394 -1.759 1.644", "H 2.124 -2.805 2.516", "H -2.837 -3.781 1.343", "H -3.657 -2.807 2.228"], "saddle 6": ["Si -0.051 1.218 -4.699", "Si 1.347 -0.488 -3.904", "Si 3.325 0.449 -3.063", "Si 2.759 1.809 -1.243", "Si 1.525 3.593 -2.122", "Si -0.488 2.744 -2.974", "Si -1.782 1.690 -1.315", "Si -1.143 -0.503 -0.809", "Si 0.206 -1.742 -2.271", "Si 1.311 0.575 0.155", "O -1.235 -2.992 3.804", "O -0.998 -0.745 4.924", "P -0.604 0.406 4.045", "O -0.803 1.792 4.807", "O 0.961 0.250 3.768", "O -1.336 0.595 2.737", "O -1.199 -1.003 0.917", "O 0.667 -2.884 2.089", "O -3.066 -2.655 1.909", "H 0.599 1.915 -5.846", "H -1.331 0.638 -5.199", "H 1.666 -1.416 -5.031", "H 4.019 1.203 -4.146", "H 4.238 -0.652 -2.639", "H 4.015 2.341 -0.625", "H 1.209 4.594 -1.061", "H 2.255 4.319 -3.202", "H -1.311 3.865 -3.522", "H -3.208 1.745 -1.767", "H -1.719 2.499 -0.063", "H -2.466 -1.235 -1.028", "H -0.613 -2.763 -2.996", "H 1.201 -2.513 -1.470", "H 2.226 -0.502 0.700", "H 1.228 1.495 1.364", "H -0.416 -3.016 3.180", "H -2.018 -2.921 3.179", "H -1.166 -2.079 4.303", "H -0.440 1.813 5.710", "H 1.277 0.767 2.998", "H -1.211 -0.250 1.745", "H -1.944 -1.633 1.143", "H 1.481 -2.481 2.433", "H 0.255 -2.189 1.538", "H -3.327 -3.447 1.410", "H -3.896 -2.205 2.136"]}, "run_times": ["search by a learned potential (OrbMol-v2) plus a model of solvation (46 atoms): 1,022 s on 32 vCPUs (AMD EPYC).", "convergence of saddles, with the descents to their ends, by B3LYP-D4 in C-PCM water, in PySCF, 12 runs (46 atoms): 1,524 to 12,758 s each on 32 vCPUs (AMD EPYC).", "relaxation of the lowest candidates by B3LYP-D4 in C-PCM water, in PySCF, 8 runs (46 atoms): 223 to 4,004 s each on 32 vCPUs (AMD EPYC, Intel Xeon).", "vibrations by B3LYP-D4 in C-PCM water, in PySCF, 50 runs (26 to 46 atoms): 543 to 2,874 s each on 32 vCPUs (AMD EPYC, Intel Xeon).", "def2-TZVPD single points in PySCF, in four functionals in SMD water, and in ωB97M-V also in C-PCM and a vacuum, 16 runs (46 atoms): 1,754 to 3,376 s each on 16 vCPUs (AMD EPYC, Intel Xeon).", "search by a learned potential (OrbMol-v2) plus a model of solvation, 5 runs (20 to 46 atoms): 37 to 1,037 s each on 16 vCPUs (AMD EPYC, Intel Xeon).", "relaxed scan of a bond by B3LYP-D4 in C-PCM water, in PySCF (46 atoms): 2,743 s on 32 vCPUs (AMD EPYC).", "relaxation of the lowest candidates by B3LYP-D4 in C-PCM water, in PySCF, 2 runs (26 to 29 atoms): 52 to 531 s each on 16 vCPUs (AMD EPYC).", "relaxation of the lowest candidates by B3LYP-D4 in C-PCM water, in PySCF, 2 runs (20 atoms): 146 to 182 s each on 8 vCPUs (AMD EPYC).", "vibrations by B3LYP-D4 in C-PCM water, in PySCF, 2 runs (20 atoms): 343 to 352 s each on 16 vCPUs (AMD EPYC, Intel Xeon).", "def2-TZVPD single points in PySCF, in four functionals in SMD water, and in ωB97M-V also in C-PCM and a vacuum, 4 runs (3 to 26 atoms): 18 to 874 s each on 4 vCPUs (AMD EPYC, Intel Xeon).", "search by a learned potential (OrbMol-v2) plus a model of solvation (3 atoms): 10 s on 4 vCPUs (AMD EPYC).", "relaxation of the lowest candidates by B3LYP-D4 in C-PCM water, in PySCF (3 atoms): 17 s on 4 vCPUs (AMD EPYC).", "vibrations by B3LYP-D4 in C-PCM water, in PySCF (3 atoms): 7 s on 4 vCPUs (AMD EPYC).", "def2-TZVPD single points in PySCF, in four functionals in SMD water, and in ωB97M-V also in C-PCM and a vacuum (29 atoms): 528 s on 8 vCPUs (AMD EPYC)."]}